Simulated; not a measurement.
{"formula": "Li4Ba", "space_group": "P6_3/mmc", "property": "relaxed structure and formation energy", "method": {"name": "r²SCAN", "program": "dft", "known_error": "On alloys and other crystals with few anions or none in our tests, it missed measured formation enthalpies by 0.05 eV per atom and volumes by 1.5% on average. Its competing phases and elements may have used one too. Put on one zero, their energies agreed within 0.13 meV per atom in nine of ten, but about one magnetic run in fifty ended in another state."}, "notes": ["A learned potential took the relaxation's first steps, and DFT finished it. No distortion of lower symmetry was looked for, except any that an order of spins or orbitals brings, so the crystal may be unstable against one.", "The hull is built from a list of measured and predicted phases of these elements, in the same method. Most of those were relaxed by a learned potential and then loosely by DFT, which in a few left the potential's cell as it was.", "The states at the Fermi level are averaged over about 0.1 eV.", "A label such as Li1 counts that element's sites, in the structure's order.", "The formation energy is relative to bcc Li and bcc Ba.", "Our list of phases has no other structure of this formula, so none was compared."], "values": {"formation_energy_eV_per_atom": -0.003, "energy_above_hull_meV_per_atom": 0, "cohesive_energy_eV_per_atom": 1.67, "band_gap_eV": 0.0, "states_at_fermi_level_per_eV_per_atom": 0.62, "unenhanced_sommerfeld_coefficient_mJ_per_K2_per_mol_of_atoms": 1.46, "density_g_per_cm3": 1.78, "volume_Å3_per_atom": 30.8, "magnetic_order": "none", "dimensions_of_bonding": 3, "is_polar": false, "nearest_neighbours_Å": {"Li–Li": 2.93, "Li–Ba": 3.84}, "neighbours": {"Li1": "12 Li (6 at 2.93 and 6 at 3.13 Å) [icosahedron]", "Li2": "4 Li (1 at 2.95 and 3 at 3.22 Å) and 6 Ba (3 at 3.95 and 3 at 4.00 Å)", "Li3": "10 Li at 2.93 to 3.24 Å and 2 Ba at 3.85 Å [icosahedron]", "Li4": "8 Li at 3.09 to 3.30 Å and 4 Ba (2 at 3.84 and 2 at 4.11 Å)", "Ba": "14 Li at 3.84 to 4.11 Å and 4 Ba (2 at 4.54 and 2 at 4.62 Å)"}, "lowest_mixture_of_other_formulas": [{"formula": "Li2Ba", "space_group": "P6_3/mmc", "share_of_atoms": 0.6, "formation_energy_eV_per_atom": -0.001, "structure_is_by_analogy": true}, {"formula": "Li", "share_of_atoms": 0.4}], "energy_above_that_mixture_meV_per_atom": -2}, "measured": ["Measured at an unlisted temperature: a = 10.936 Å and c = 8.943 Å (Smetana et al., Zeitschrift für Kristallographie - New Crystal Structures 221, 434, 2006; COD 8102961). The relaxed volume is 0.2% smaller. In the measured cell, the relaxed fractional coordinates put every atom within 0.03 Å of its measured place.", "Measured: volume 30.88 Å³/atom (293 K, diffraction)."], "structure": {"cell": {"a": 10.892, "c": 8.993}, "sites": [["Li", "2a", 0, 0, 0], ["Li", "4f", "1/3", "2/3", 0.0858], ["Li", "6h", 0.9008, 0.8016, 0.25], ["Li", "12k", 0.163, 0.326, 0.0664], ["Ba", "6h", 0.5277, 0.0554, 0.25]], "relaxed_in": "r²SCAN", "before_relaxation": {"source": "a measured one from the Crystallography Open Database", "space_group": "P6_3/mmc", "cell": {"a": 10.936, "c": 8.943}, "sites": [["Li", "2a", 0, 0, 0], ["Li", "4f", "1/3", "2/3", 0.085], ["Li", "6h", 0.9014, 0.8028, 0.25], ["Li", "12k", 0.1645, 0.329, 0.0655], ["Ba", "6h", 0.5281, 0.0562, 0.25]]}}, "notes_on_the_results": {"notes": ["The relaxed crystal is itself among the listed phases, one from the Materials Project, and the Materials Project or the COD lists a sample in its space group.", "No moments survive from a start with parallel spins."]}, "run_times": {"relaxation_and_ground_state": ["r²SCAN single point, 3 runs (30 atoms): from 6 s (4×4×4 k-mesh, light settings) to 20 s (4×4×4 k-mesh, spin-polarised, light settings) on 16 vCPUs (AMD EPYC), summing to 45 s.", "r²SCAN relaxation, 2 runs (30 atoms): 20 s (80 k-points, 5 steps) and 23 s (150 k-points, 4 steps) on 16 vCPUs (AMD EPYC).", "r²SCAN single point with band energies (30 atoms, 80 k-points, bands at 35 k-points): 19 s on 16 vCPUs (AMD EPYC).", "Together these used 29 vCPU-minutes."]}}